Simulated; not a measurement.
{"material": "amorphous SiO₂/largely crystalline HfO₂ with an oxide layer of 50% Ce and 50% Sc", "family": "dipole layers between amorphous silica and largely crystalline hafnia", "design": {"dopant": "Sc", "codopant": "Ce", "share": 50}, "added_cations_1e14_per_cm2": {"Ce": 3.63, "Sc": 3.63}, "method": "Learned potentials made this structure. NEP89 quenched the two films, and PET-MAD relaxed them, and then, with every mass set to 25 u, melted the middle of the stack at 5000 K, held it at 3200 K for 4.5 ps, cooled it to 1400 K in 9 ps and then to 100 K, and relaxed it. r²SCAN at 500 eV (PAW, Γ point, dipole correction) then relaxed it for up to 12 steps, towards 0.12 eV/Å. Atoms tagged 0 stayed where the potentials put them, and those tagged 2 moved as one body. The undoped stacks' and crystalline oxides' values were calculated beforehand in the DFT code, with the same PAW files. A threshold shift is the vacuum step of a blank, which is the same stack with a layer of HfO₂, less this stack's.", "check_against_measurements": "This method missed its check: for six elements, differences between mean shifts were 0.32 V off, where 0.25 was allowed and predicting no change gives 0.44. That supports a large change's direction, and not its size. The other quantities are unchecked. No measured shift was compared for Ce. Measured with Sc alone, in other stacks: −0.05 V for a whole film of its oxide, with fixed charge taken out (Adachi et al., ECS Transactions 11(4), 157, 2007).", "limits": "There is no silicon channel, gate metal or fixed charge, and the layer was put at the interface by hand. The potentials have no explicit long-range electrostatics. PET-MAD's energies favour large dipoles more than r²SCAN's do, so it probably exaggerates differences between layers. The slab's free faces can set its gap. The melt's height is fixed by an assumed volume for each oxide, which the added thickness mostly repeats.", "note": "This is one small glass. Its step scatters from glass to glass by 0.6 to 1.2 V, depending on the layer, so only the mean of many is a prediction. A state's shares are as the DFT code divides it among the atoms, and another division would give other shares.", "zero_of_the_shifts": "The blank only adds HfO₂ to HfO₂, which should shift nothing, yet its vacuum step lies 0.26 ± 0.05 V from that of the stack with no layer, for an unknown cause. So the zero of these shifts is unsure by about that much, and those from the blank were mostly more negative than the measured ones.", "threshold_shift_of_all_cells_V": {"mean": -0.417, "standard_error": 0.062, "cells": 126, "mean_from_the_stack_with_no_layer": -0.152}, "r2SCAN": {"vacuum_step_hafnia_less_silica_eV": -1.142, "slab_gap_eV": 1.465, "highest_filled_state_shares": {"Si": 0.0, "O": 0.85, "Hf": 0.02, "Ce": 0.11, "Sc": 0.01}, "lowest_empty_state_shares": {"Si": 0.0, "O": 0.03, "Hf": 0.0, "Ce": 0.97, "Sc": 0.0}, "threshold_shift_V": -0.018, "largest_force_left_eV_per_angstrom": 0.091, "dopants": {"Ce": {"effective_coordination_number": 5.8, "oxygen_bond_angstrom": 2.278, "share_of_its_oxygens_on_Si": 0.45, "share_of_its_oxygens_on_Hf": 0.55}, "Sc": {"effective_coordination_number": 4.74, "oxygen_bond_angstrom": 2.075, "share_of_its_oxygens_on_Si": 0.39, "share_of_its_oxygens_on_Hf": 0.61}}, "Si_O_Si_bridges": 41, "oxygens_on_one_Si": 15, "O_O_bonds": 0}, "structure_from_the_learned_potentials": {"cell_angstrom": [10.5, 10.5, 30.0], "elements": "Si Si O O Si O Si O Si Si O O O O O O Si O O Si O O Si O O O O O Si O O O O Si O O Si Si O O Si O Si Si O O Si Si O O O O O O Si O O O O O O O Si O O Si O Si Si O O Si O O O O O O Hf O Hf O O O Hf O O O O O O O Hf O O Hf O O O Hf O Hf Hf Hf Hf O Hf O Hf Hf O Hf O O O O O Hf O O Hf Hf O O Hf Hf O O O O O O O O O Hf Hf O O O Hf O Hf Hf Ce O O O O Sc O Ce O O Sc Ce Sc Sc O O Ce O O O O O", "tags": "0101000011100001110111100100111111100110000111000101011000111001111011102221111221112111112212221111212212212112212121122121211112111222112111121111111111111111111111", "positions_angstrom": [[4.026, 0.804, 6.443], [8.033, 3.951, 11.961], [7.85, 9.579, 5.597], [6.808, 7.434, 10.134], [6.425, 9.243, 6.354], [7.815, 1.216, 8.81], [9.622, 6.257, 6.272], [5.628, 2.714, 9.09], [3.415, 8.58, 9.873], [2.228, 1.634, 11.572], [3.221, 5.837, 13.02], [0.784, 2.546, 5.752], [5.471, 4.987, 5.803], [0.204, 5.222, 5.571], [9.85, 6.064, 7.89], [4.453, 7.664, 8.945], [6.848, 2.003, 9.852], [9.441, 9.837, 12.875], [6.724, 6.075, 7.864], [5.813, 6.698, 9.102], [10.485, 4.204, 9.964], [3.867, 3.759, 10.788], [0.387, 4.106, 11.536], [9.876, 7.841, 5.925], [8.093, 5.905, 5.762], [4.339, 9.557, 10.817], [2.8, 4.302, 5.691], [1.184, 4.244, 7.764], [6.989, 6.862, 11.648], [5.166, 5.048, 14.856], [1.196, 6.401, 9.679], [2.126, 1.653, 9.931], [7.795, 4.913, 15.846], [4.68, 4.005, 9.429], [5.476, 5.341, 9.906], [3.598, 0.368, 7.976], [8.024, 10.09, 8.72], [1.108, 7.083, 11.307], [2.718, 7.636, 11.015], [4.524, 2.376, 6.287], [1.084, 0.961, 6.055], [5.212, 10.276, 5.97], [9.383, 9.387, 6.166], [9.303, 7.846, 16.13], [9.564, 3.609, 12.34], [1.442, 0.378, 12.169], [1.238, 4.073, 6.152], [2.177, 0.593, 8.765], [4.113, 4.438, 7.944], [5.29, 5.014, 17.509], [6.049, 7.687, 5.956], [2.197, 9.509, 9.33], [2.629, 0.649, 5.574], [8.414, 9.662, 10.248], [6.23, 1.048, 16.292], [6.734, 9.429, 7.956], [9.28, 9.691, 7.772], [1.032, 0.646, 7.643], [7.666, 3.141, 10.618], [1.559, 3.058, 11.989], [10.228, 7.968, 11.054], [10.432, 10.447, 5.473], [4.257, 4.004, 6.386], [6.198, 0.965, 10.905], [7.923, 5.544, 11.673], [9.055, 8.946, 11.574], [10.161, 6.576, 15.576], [0.467, 5.274, 8.784], [4.964, 0.297, 11.685], [5.613, 6.598, 12.426], [7.795, 8.123, 12.327], [6.55, 6.152, 6.269], [5.451, 9.802, 23.715], [7.917, 8.383, 22.372], [2.902, 9.925, 23.828], [1.588, 10.452, 20.094], [8.839, 2.263, 20.159], [0.167, 1.153, 21.831], [1.173, 2.624, 15.984], [10.425, 9.953, 23.871], [9.753, 1.379, 23.518], [0.271, 4.211, 14.861], [0.115, 8.3, 21.787], [0.879, 6.363, 20.276], [9.52, 4.716, 23.385], [1.583, 2.842, 20.004], [5.519, 10.04, 12.978], [8.72, 7.322, 17.601], [2.646, 10.014, 17.48], [1.22, 4.535, 17.186], [3.013, 6.583, 23.756], [7.941, 4.531, 22.201], [2.81, 1.234, 18.854], [0.517, 3.042, 23.664], [8.386, 6.408, 23.846], [6.673, 9.987, 22.145], [6.837, 10.068, 20.123], [0.668, 1.285, 17.977], [5.354, 5.014, 21.724], [9.651, 4.862, 16.641], [5.481, 1.326, 21.909], [5.446, 8.728, 19.485], [4.156, 8.265, 23.266], [1.846, 3.038, 22.139], [0.845, 9.907, 13.798], [2.669, 8.292, 21.852], [1.558, 9.988, 22.222], [0.895, 1.029, 14.918], [4.208, 1.079, 23.519], [10.276, 0.963, 19.738], [10.446, 4.398, 21.64], [9.578, 8.058, 23.423], [0.326, 6.468, 23.727], [4.447, 0.074, 19.387], [2.747, 4.83, 21.911], [6.73, 3.645, 19.752], [5.734, 1.769, 24.527], [1.399, 4.728, 19.162], [8.423, 6.379, 20.6], [8.604, 2.988, 24.227], [6.882, 6.357, 22.328], [8.606, 4.262, 20.234], [7.992, 0.898, 22.797], [2.807, 3.724, 14.896], [4.276, 4.966, 23.42], [5.075, 4.945, 19.542], [5.921, 2.601, 15.837], [9.673, 9.619, 19.233], [9.713, 4.889, 18.707], [3.432, 3.043, 23.589], [0.732, 7.736, 18.129], [3.203, 5.359, 19.227], [2.838, 9.562, 14.39], [5.505, 6.795, 23.702], [2.686, 1.174, 21.997], [1.64, 6.492, 22.158], [5.988, 1.58, 19.648], [5.862, 6.762, 19.774], [5.964, 4.321, 24.206], [2.925, 2.337, 17.123], [3.814, 9.042, 16.207], [9.426, 2.882, 16.343], [9.807, 7.553, 19.471], [6.794, 2.836, 23.287], [1.634, 5.784, 14.618], [4.347, 2.66, 19.389], [7.921, 8.011, 15.29], [1.365, 7.846, 12.993], [5.405, 8.204, 14.81], [4.268, 3.688, 16.298], [3.81, 1.419, 12.023], [3.819, 8.025, 13.185], [7.068, 3.507, 13.184], [0.789, 5.602, 12.071], [7.05, 9.44, 14.157], [4.615, 4.374, 12.876], [7.801, 2.992, 15.082], [0.713, 9.591, 17.613], [6.647, 1.147, 17.849], [7.432, 0.692, 15.226], [6.194, 6.486, 16.164], [4.987, 0.119, 16.012], [10.256, 9.153, 15.854], [3.033, 7.199, 15.455], [5.258, 8.497, 21.554], [5.115, 8.194, 17.57]]}, "structure_after_r2SCAN": {"cell_angstrom": [10.5, 10.5, 30.0], "elements": "Si Si O O Si O Si O Si Si O O O O O O Si O O Si O O Si O O O O O Si O O O O Si O O Si Si O O Si O Si Si O O Si Si O O O O O O Si O O O O O O O Si O O Si O Si Si O O Si O O O O O O Hf O Hf O O O Hf O O O O O O O Hf O O Hf O O O Hf O Hf Hf Hf Hf O Hf O Hf Hf O Hf O O O O O Hf O O Hf Hf O O Hf Hf O O O O O O O O O Hf Hf O O O Hf O Hf Hf Ce O O O O Sc O Ce O O Sc Ce Sc Sc O O Ce O O O O O", "tags": "0101000011100001110111100100111111100110000111000101011000111001111011102221111221112111112212221111212212212112212121122121211112111222112111121111111111111111111111", "positions_angstrom": [[4.026, 0.804, 6.443], [8.059, 3.993, 11.829], [7.85, 9.579, 5.597], [6.783, 7.459, 10.101], [6.425, 9.243, 6.354], [7.815, 1.216, 8.81], [9.622, 6.257, 6.272], [5.628, 2.714, 9.09], [3.43, 8.597, 9.821], [2.254, 1.622, 11.534], [3.296, 5.841, 12.894], [0.784, 2.546, 5.752], [5.471, 4.987, 5.803], [0.204, 5.222, 5.571], [9.85, 6.064, 7.89], [4.45, 7.668, 8.89], [6.868, 2.029, 9.824], [9.484, 9.836, 12.813], [6.724, 6.075, 7.864], [5.797, 6.695, 9.083], [10.49, 4.204, 9.969], [3.847, 3.741, 10.761], [0.401, 4.089, 11.538], [9.876, 7.841, 5.925], [8.093, 5.905, 5.762], [4.379, 9.576, 10.743], [2.8, 4.302, 5.691], [1.184, 4.244, 7.764], [7.051, 6.856, 11.585], [5.237, 5.101, 14.766], [1.239, 6.385, 9.659], [2.157, 1.68, 9.902], [7.926, 4.861, 15.606], [4.679, 4.003, 9.418], [5.465, 5.343, 9.9], [3.598, 0.368, 7.976], [8.024, 10.09, 8.72], [1.155, 7.066, 11.274], [2.762, 7.643, 10.966], [4.524, 2.376, 6.287], [1.084, 0.961, 6.055], [5.212, 10.276, 5.97], [9.383, 9.387, 6.166], [9.421, 7.83, 15.972], [9.55, 3.598, 12.324], [1.482, 0.328, 12.06], [1.238, 4.073, 6.152], [2.177, 0.593, 8.765], [4.113, 4.438, 7.944], [5.513, 5.041, 17.354], [6.049, 7.687, 5.956], [2.191, 9.514, 9.321], [2.629, 0.649, 5.574], [8.43, 9.664, 10.234], [6.365, 1.093, 16.075], [6.734, 9.429, 7.956], [9.28, 9.691, 7.772], [1.032, 0.646, 7.643], [7.738, 3.194, 10.481], [1.555, 3.021, 11.987], [10.28, 7.962, 11.001], [10.432, 10.447, 5.473], [4.257, 4.004, 6.386], [6.242, 1.032, 10.929], [8.034, 5.581, 11.541], [9.111, 8.936, 11.518], [10.256, 6.542, 15.435], [0.467, 5.274, 8.784], [5.002, 0.302, 11.638], [5.72, 6.542, 12.406], [7.859, 8.109, 12.268], [6.55, 6.152, 6.269], [5.481, 9.87, 23.449], [7.947, 8.451, 22.106], [2.931, 9.994, 23.562], [1.663, 10.527, 19.833], [8.878, 2.3, 19.902], [0.203, 1.233, 21.564], [1.316, 2.569, 15.791], [10.454, 10.022, 23.605], [9.783, 1.448, 23.252], [0.438, 4.157, 14.654], [0.139, 8.357, 21.503], [0.981, 6.418, 19.989], [9.55, 4.785, 23.12], [1.666, 2.909, 19.74], [5.585, 10.008, 12.892], [8.786, 7.404, 17.442], [2.759, 10.048, 17.282], [1.391, 4.564, 16.92], [3.042, 6.652, 23.49], [7.971, 4.599, 21.936], [2.955, 1.273, 18.64], [0.546, 3.11, 23.399], [8.416, 6.477, 23.58], [6.702, 10.056, 21.879], [6.958, 10.121, 19.864], [0.796, 1.37, 17.701], [5.408, 4.99, 21.497], [9.768, 4.776, 16.395], [5.51, 1.395, 21.644], [5.56, 8.795, 19.26], [4.186, 8.334, 23.001], [1.876, 3.106, 21.873], [0.925, 9.822, 13.683], [2.699, 8.361, 21.586], [1.587, 10.057, 21.956], [1.074, 0.95, 14.792], [4.238, 1.148, 23.253], [10.373, 1.076, 19.462], [10.496, 4.454, 21.376], [9.608, 8.126, 23.157], [0.356, 6.537, 23.461], [4.585, 0.13, 19.13], [2.776, 4.899, 21.646], [6.834, 3.714, 19.537], [5.763, 1.838, 24.261], [1.521, 4.792, 18.894], [8.595, 6.425, 20.341], [8.633, 3.057, 23.961], [6.912, 6.426, 22.063], [8.724, 4.33, 19.995], [8.022, 0.967, 22.531], [3.038, 3.697, 14.654], [4.305, 5.035, 23.155], [5.194, 5.01, 19.355], [6.01, 2.618, 15.572], [9.77, 9.74, 18.968], [9.844, 4.829, 18.433], [3.462, 3.112, 23.324], [0.802, 7.841, 17.876], [3.336, 5.398, 18.931], [2.957, 9.518, 14.242], [5.534, 6.864, 23.437], [2.716, 1.243, 21.732], [1.669, 6.561, 21.892], [6.147, 1.676, 19.414], [6.008, 6.815, 19.767], [5.994, 4.39, 23.941], [3.078, 2.336, 16.897], [3.94, 9.055, 16.049], [9.556, 2.814, 16.081], [9.924, 7.676, 19.269], [6.823, 2.904, 23.022], [1.758, 5.795, 14.526], [4.482, 2.727, 19.132], [8.049, 7.991, 15.107], [1.41, 7.812, 12.933], [5.544, 8.205, 14.681], [4.419, 3.728, 16.188], [3.836, 1.407, 12.004], [3.968, 7.978, 13.055], [7.031, 3.556, 12.999], [0.823, 5.585, 12.049], [7.183, 9.446, 14.012], [4.588, 4.265, 12.852], [7.928, 2.976, 14.816], [0.809, 9.694, 17.353], [6.807, 1.257, 17.615], [7.574, 0.737, 15.017], [6.341, 6.512, 15.958], [5.177, 0.085, 15.859], [10.366, 9.126, 15.612], [3.189, 7.204, 15.335], [5.224, 8.664, 21.278], [5.221, 8.138, 17.397]]}, "run_times": ["melt and quench of 2 cells with the learned potential PET-MAD, 64 runs (166 atoms): 2,159 to 4,455 s each on 4 vCPUs (AMD EPYC, Intel Xeon).", "r²SCAN relaxation, 127 runs (166 atoms): 387 to 5,953 s each on 16 vCPUs (AMD EPYC, Intel Xeon).", "HSE06 single point, 4 runs (166 atoms): 468 to 1,099 s each on 16 vCPUs (AMD EPYC, Intel Xeon)."]}